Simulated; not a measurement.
{"formula": "Fe2ScSnO6", "space_group": "P1", "property": "band gap", "method": {"name": "HSE06, without phonons or spin–orbit coupling, but for the values that name the coupling", "program": "dft", "known_error": "In our tests on 44 magnetic insulators of 3d metals, HSE06 missed the measured gap, mostly an edge of absorption, by 0.7 eV on average, and was usually too wide."}, "notes": ["The least direct gap is taken within one spin.", "That is with the moments along c, and is only an estimate, since a magnet's band edges may be other states in the two methods.", "Coordinates of k are in the reciprocal axes of the conventional cell.", "The remaining notes are on the crystal's structure and ground state.", "r²SCAN+U can choose the wrong magnetic order, or give one to a crystal that really has none."], "caution": "The crystal's structure or ground state is in some doubt; see the notes after the results.", "structure": {"cell": {"a": 5.236, "b": 5.253, "c": 5.597, "alpha": 117.18, "beta": 90.78, "gamma": 119.86}, "sites": [["Fe", "1a", 0, 0, 0], ["Fe", "1a", 0.4889, 0.9829, 0.4843], ["Sc", "1a", 0.2787, 0.5619, 0.8598], ["Sn", "1a", 0.7847, 0.5761, 0.3728], ["O", "1a", 0.0842, 0.4936, 0.1807], ["O", "1a", 0.1957, 0.0732, 0.6611], ["O", "1a", 0.3928, 0.0835, 0.1739], ["O", "1a", 0.5892, 0.7855, 0.6717], ["O", "1a", 0.675, 0.7722, 0.1816], ["O", "1a", 0.8696, 0.4536, 0.6613]], "relaxed_in": "r²SCAN+U (U = 2.5 eV on Fe)", "starting_structure": "a calculated one from the Alexandria database"}, "values": {"band_gap_eV": 1.73, "gap_type": "between opposite spins", "valence_top_at": "zone-boundary point k = (0, 0, 0.5)", "conduction_bottom_at": "Γ", "least_direct_gap_eV": 2.98, "least_direct_gap_at": "Γ", "band_gap_with_spin_orbit_eV": 1.73, "sizes_of_the_largest_moments_within_atomic_spheres_μB": {"Fe": 3.98}}, "ground_state": {"method": "r²SCAN+U", "program": "dft", "energy_above_hull_meV_per_atom": 30, "band_gap_eV": 1.22, "band_gap_with_spin_orbit_eV": 1.22, "magnetic_order": "ferrimagnetic"}, "notes_on_the_results": {"notes": ["The valence top is in the majority spin, and the conduction bottom in the other.", "Spin–orbit coupling doesn't change the gap in r²SCAN+U on this structure, and so is taken not to change HSE06's.", "The remaining notes are on the crystal's structure and ground state.", "The lowest calculated mixture of competing phases rests on the fitted energy of Fe, with which that metal's compounds are usually off by 0.1 eV for each of its atoms, and seldom by over 0.3. Alloys and other metal-rich compounds of Fe are left out in r²SCAN+U, and one of them might lower the mixture."]}, "run_times": {"this_property": ["HSE06 single point with band energies (10 atoms, 4×4×4 k-mesh, bands at 4 k-points, spin-polarised): 55 s on 16 vCPUs (AMD EPYC)."]}}